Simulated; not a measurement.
{"formula": "ReH2Cl6", "space_group": "C2/c", "property": "relaxed structure and formation energy", "method": {"name": "r²SCAN+rVV10", "program": "dft", "known_error": "On molecular and organic crystals with hydrogen in our tests, none with a Hubbard U, it put 14 formation energies 0.1 eV per atom below their measured enthalpies, and made volumes 5% too small, on average. Its competing phases and elements may have used any of our builds. Put on one zero, their energies agreed within 0.13 meV per atom in nine of ten, but about one magnetic run in fifty ended in another state."}, "notes": ["The values with spin–orbit coupling rest on a further run, with no atom moved and the spins started along c. All the others leave it out.", "The hull is built from a list of measured and predicted phases of these elements, in the same method. Most of those were relaxed by a learned potential and then loosely by DFT, which in a few left the potential's cell as it was.", "In our tests the cohesive energies of 22 transition metals missed by 0.4 eV per atom on average, and a compound carries its elements' errors in proportion.", "The formation energy leaves out zero-point energy, which matters with so much hydrogen.", "A label such as Cl1 counts that element's sites, in the structure's order.", "The formation energy is relative to hcp Re, H₂ molecules and Cl₂ molecules.", "Our list of phases has no other structure of this formula, so none was compared.", "Its gap is called direct or indirect in the zone of the magnetic cell, which is twice as large as the crystal's primitive cell and folds its bands.", "Without a U, the gap in r²SCAN+rVV10 of a compound with moments on an open d shell can be several times too narrow.", "With spin–orbit coupling a gap in r²SCAN+rVV10 is usually too narrow, so it needn't be nearer the real one than the gap without.", "The magnetic orders were compared without spin–orbit coupling, which is strong on Re, and can change which is lowest.", "r²SCAN+rVV10 can choose the wrong magnetic order, or give one to a crystal that really has none."], "caution": "Some of these results are doubtful; see the notes after them.", "structure": {"cell": {"a": 12.301, "b": 10.832, "c": 5.979, "beta": 97.87}, "sites": [["Re", "4e", 0, 0.092, 0.25], ["H", "8f", 0.124, 0.4754, 0.7967], ["Cl", "8f", 0.1102, 0.0746, 0.6093], ["Cl", "8f", 0.1146, 0.2337, 0.1319], ["Cl", "8f", 0.1292, 0.4093, 0.6168]], "relaxed_in": "r²SCAN+rVV10", "before_relaxation": {"source": "a calculated one from the Alexandria database", "space_group": "C2/c", "cell": {"a": 14.222, "b": 12.175, "c": 6.103, "beta": 94.16}, "sites": [["Re", "4e", 0, 0.0831, 0.25], ["H", "8f", 0.129, 0.4763, 0.7757], ["Cl", "8f", 0.094, 0.0664, 0.5915], ["Cl", "8f", 0.1005, 0.2097, 0.1245], ["Cl", "8f", 0.1319, 0.414, 0.6029]]}}, "values": {"formation_energy_eV_per_atom": -0.76, "energy_above_hull_meV_per_atom": 19, "cohesive_energy_eV_per_atom": 3.04, "band_gap_eV": 1.54, "gap_is_direct": true, "least_direct_gap_eV": 1.54, "density_g_per_cm3": 3.37, "volume_Å3_per_atom": 21.92, "magnetic_order": "antiferromagnetic", "kind_of_order_is_decided_in_this_method": true, "net_moment_μB_per_formula_unit": 0.0, "formation_energy_with_spin_orbit_eV_per_atom": -0.753, "band_gap_with_spin_orbit_eV": 1.38, "dimensions_of_bonding": 1, "is_polar": false, "nearest_neighbours_Å": {"H–Cl": 1.3, "Re–Cl": 2.26}, "neighbours": {"Re": "6 Cl (2 at 2.26, 2 at 2.38 and 2 at 2.47 Å) [ReCl₆ octahedron, angles 85 to 95°]", "H": "1 Cl at 1.30 Å, facing 1 Cl at 2.28 Å (Cl–H···Cl 176°)", "Cl1": "2 Re at 2.38 and 2.47 Å (95° apart)", "Cl2": "1 Re at 2.26 Å", "Cl3": "1 H at 1.30 Å"}, "shortest_distances_of_other_pairs_Å": {"Re–Re": 3.59}, "lowest_mixture_of_other_formulas": [{"formula": "ReCl4", "space_group": "P2/c", "share_of_atoms": 0.556, "formation_energy_eV_per_atom": -0.897, "structure_is_from": "the Materials Project"}, {"formula": "HCl", "space_group": "Cmc2_1", "share_of_atoms": 0.444, "formation_energy_eV_per_atom": -0.632, "structure_is_from": "the Materials Project"}], "energy_above_that_mixture_meV_per_atom": 19}, "notes_on_the_results": {"notes": ["DFT reaches this structure both by itself and after a learned potential has taken the relaxation's first steps. No distortion of lower symmetry was looked for, except any that an order of spins or orbitals brings, so the crystal may be unstable against one.", "Through its 6 Cl, Re shares edges with 2 Re.", "The strongest bonds, judged by their lengths, form chains and separate HCl groups, and the shortest contact between those is H–Cl at 2.28 Å. That joins two of one kind of part, and not parts of different kinds. Between atoms other than H it is Cl–Cl at 3.45 Å.", "In its magnetic order, a distortion strains the crystal by up to 0.3% and shifts atoms by up to 0.02 Å, which is averaged out in the structure that is given."]}, "run_times": {"relaxation_and_ground_state": ["The learned potential PET-MAD, first guess at the structure, which DFT may not use (18 atoms): 20 s on 4 vCPUs (Intel Xeon).", "r²SCAN+rVV10 single point, 39 runs (spin-polarised): from 4 s (18 atoms, 24 k-points) to 28 s (36 atoms, 24 k-points, light settings) on 16 vCPUs, summing to 9.2 min.", "r²SCAN+rVV10 single point, 4 runs (18 atoms, light settings): from 14 s (36 k-points) to 22 s (16 k-points, spin-polarised) on 4 vCPUs (Intel Xeon), summing to 70 s.", "r²SCAN+rVV10 relaxation, 16 runs (spin-polarised): from 14 s (18 atoms, 16 k-points, 2 steps) to 91 s (36 atoms, 18 k-points, 9 steps) on 16 vCPUs (Intel Xeon), summing to 10 min.", "r²SCAN+rVV10 single point with band energies, 3 runs (36 atoms, spin-polarised): from 19 s (8 k-points, bands at 16 k-points) to 3.0 min (64 k-points, bands at 95 k-points) on 16 vCPUs (Intel Xeon), summing to 4.7 min.", "r²SCAN+rVV10+SOC single point with band energies, 2 runs (36 atoms, 8 k-points): 69 s (bands at 16 k-points) and 96 s (with a search for the band edges over many further k-points) on 16 vCPUs (Intel Xeon).", "Together these used 7.3 vCPU-hours."]}}